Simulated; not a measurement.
{"formula": "BaSr2PbO5", "space_group": "Immm", "property": "band gap", "method": {"name": "HSE06, without phonons or spin–orbit coupling, but for the values that name the coupling", "program": "dft", "known_error": "In our tests on 150 semiconductors to which it gave 1 to 4 eV, HSE06 missed the measured gap by 0.3 eV on average, and was up to about 1 eV too narrow in ionic ones."}, "notes": ["HSE06's band edges were sought on its k-mesh, at points where the ground state's bands lie at or near their edges, and where its own levels pointed to a narrower gap. So a place that symmetry doesn't fix is usually taken from those bands, and is only rough.", "The change that spin–orbit coupling makes to the gap is from HSE06 made self-consistent with it.", "Coordinates of k are in the reciprocal axes of the conventional cell."], "structure": {"cell": {"a": 4.177, "b": 6.121, "c": 12.033}, "sites": [["Ba", "2a", 0, 0, 0], ["Sr", "4j", 0.5, 0, 0.2857], ["Pb", "2c", 0.5, 0.5, 0], ["O", "2d", 0.5, 0, 0.5], ["O", "8l", 0, 0.2435, 0.3669]], "relaxed_in": "r²SCAN", "starting_structure": "a calculated one from the Alexandria database"}, "values": {"band_gap_eV": 3.05, "gap_type": "indirect", "valence_top_at": "near k = (0.26, 0, 1)", "conduction_bottom_at": "Γ", "least_direct_gap_eV": 3.2, "least_direct_gap_at": "Γ", "band_gap_with_spin_orbit_eV": 3.07, "least_direct_gap_with_spin_orbit_eV": 3.22}, "ground_state": {"method": "r²SCAN", "program": "dft", "energy_above_hull_meV_per_atom": 47, "band_gap_eV": 2.19, "band_gap_with_spin_orbit_eV": 2.2, "magnetic_order": "none"}, "run_times": {"this_property": ["HSE06 single point with band energies (9 atoms, 72 k-points, bands at 2 k-points): 11 s on 16 vCPUs (Intel Xeon).", "HSE06 single point (9 atoms, 32 k-points): 5 s on 16 vCPUs (Intel Xeon).", "HSE06+SOC single point (9 atoms, 32 k-points): 27 s on 16 vCPUs (Intel Xeon).", "Together these used 11 vCPU-minutes."]}}